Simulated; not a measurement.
{"material": "amorphous Nb₅₁Ta₁₇Ti₁₂Te₂₀ oxide", "family": "optical oxide films and glasses", "design": {"base": "Nb", "second": "Ti", "second_percent": 12, "third": "Te", "third_percent": 20, "fourth": "Ta", "fourth_percent": 17}, "nominal_atomic_percent": {"Nb": 15.27, "O": 70.06, "Ta": 5.09, "Te": 5.99, "Ti": 3.59}, "method": "One cell of this glass, which learned potentials quenched from the melt and DFT then relaxed. One cell's values scatter about the glass's. Springs kept the hot anions from pairing. So fast a quench leaves more disorder than a real glass has, and the composition may really crystallise or unmix. VASP then calculated the cells in r²SCAN+rVV10 at one k-point, without spin. A cell counts as relaxed if no force is over 0.15 eV/Å. A learned potential proposes how the ions follow a strain or a field, and directions in which it slides are pinned. That can leave one cell's modulus a fifth too high. The moduli are Voigt's averages, an upper bound. Neighbours are counted within 1.32 times the cation's usual distance to its three nearest anions, and their means are over the cations. The mean bond length averages each kind of bond's median. The formation energy is from the elements' crystals and molecules, whose runs had their own cutoff and k-meshes, with no correction. The electrons' responses are plain r²SCAN's. The spectrum is of independent electrons on a finer mesh, with the empty bands raised by HSE06's shift. Tauc's line is fitted where α is 30,000 to 200,000 per cm, and no gap is given where it ends well below the cells' lowest transitions. The index is at 633 nm, from ε∞ in a finite field, with that spectrum's dispersion.", "check_against_measurements": {"summary": "Against measurements on dense films and bulk glasses of oxides and oxynitrides, this method's mean error, and its root-mean-square error in a change, were: density 1% low and 5% (45 cases); Young's modulus 18% low and 21% (29 cases); index 1% high and 3% (34 cases); dielectric constant κ 3% low and 37% (76 cases); Tauc gap 13% low and 23% (31 cases, and 1 with no value). Over amorphous materials of all sorts, they were 1% high and 2% for 50 bond lengths, and 1% high and 13% for 53 coordination numbers. No formation energy or thermal conductivity was compared.", "properties": {"density": {"bar": "met", "least_change_taken_as_resolved": "12%"}, "Young's modulus": {"bar": "missed, with an error in a change of 21% (23% among films), against a bar of 11% and 64% for predicting no change", "least_change_taken_as_resolved": "26%"}, "refractive index": {"bar": "missed, with an error in a change of 4.1% among films, against a bar of 3.5% and 19% for predicting no change", "least_change_taken_as_resolved": "7%"}, "dielectric constant κ": {"bar": "missed, with an error in a change of 37% (45% among films), against a bar of 15% and 90% for predicting no change", "least_change_taken_as_resolved": "57%"}, "Tauc gap": {"bar": "missed, with an error in a change of 23%, against a bar of 9% and 39% for predicting no change", "least_change_taken_as_resolved": "26%"}, "mean bond length": {"bar": "missed, with an error in a change of 2.7% among films, against a bar of 2% and 22% for predicting no change", "least_change_taken_as_resolved": "4%"}, "mean coordination number": {"bar": "missed, with an error in a change of 13% (15% among films), against a bar of 10% and 69% for predicting no change", "least_change_taken_as_resolved": "17%"}}}, "atoms_in_the_cell": {"Nb": 15, "O": 70, "Ta": 5, "Te": 6, "Ti": 4}, "density_g_per_cm3": 4.981, "youngs_modulus_gpa": 63.093, "mean_coordination": 5.4, "mean_bond_length_angstrom": 1.963, "formation_energy_ev_per_atom": -2.606, "static_dielectric_constant": 25.279, "refractive_index": 2.167, "tauc_gap_ev": 3.956, "bulk_modulus_gpa": 50.636, "shear_modulus_gpa": 24.411, "electronic_dielectric_constant": 4.444, "hse06_gap_between_levels_at_gamma_ev": 4.1, "failures": [], "structure_from_the_learned_potential": {"cubic_cell_side_angstrom": 11.331, "positions_angstrom": {"Nb": [[8.779, 0.688, 0.819], [6.915, 8.804, 0.498], [8.322, 8.668, 5.812], [0.19, 7.792, 2.925], [9.015, 3.271, 9.876], [10.214, 10.908, 4.11], [4.792, 4.986, 6.008], [2.819, 2.485, 6.978], [2.389, 11.131, 4.718], [3.767, 2.515, 10.363], [1.034, 4.34, 9.473], [3.001, 10.824, 10.797], [3.489, 9.104, 1.87], [0.168, 9.667, 7.558], [3.681, 6.183, 3.108]], "O": [[6.627, 8.587, 5.036], [9.424, 2.463, 1.794], [4.084, 2.506, 8.467], [9.293, 7.039, 5.651], [0.452, 8.802, 1.27], [1.041, 10.382, 10.704], [7.313, 6.917, 0.86], [1.579, 10.082, 6.293], [0.38, 6.175, 3.878], [3.665, 1.048, 4.083], [10.394, 4.014, 8.862], [8.926, 8.601, 0.18], [3.123, 5.381, 6.943], [9.391, 0.963, 5.297], [5.436, 6.881, 6.575], [5.495, 3.387, 10.864], [6.363, 4.504, 6.858], [6.923, 3.876, 2.142], [1.667, 3.076, 5.516], [0.068, 0.103, 8.393], [5.172, 5.544, 4.282], [1.019, 6.075, 8.746], [8.873, 1.874, 8.087], [0.652, 0.46, 4.505], [5.133, 9.195, 7.535], [9.982, 9.736, 6.508], [1.374, 2.906, 8.189], [8.524, 3.464, 6.189], [6.406, 2.14, 4.544], [3.369, 3.143, 0.849], [11.312, 4.986, 6.235], [3.34, 10.919, 1.431], [0.781, 3.534, 2.634], [10.643, 6.972, 11.057], [2.803, 4.251, 9.9], [3.176, 8.914, 0.029], [10.775, 8.82, 9.131], [3.577, 10.668, 9.01], [8.841, 4.745, 11.004], [10.565, 2.108, 10.842], [10.476, 3.233, 4.587], [8.621, 9.947, 4.352], [2.321, 7.373, 2.299], [8.024, 1.784, 10.896], [2.417, 9.819, 3.444], [2.646, 5.002, 4.0], [4.283, 7.963, 3.709], [4.257, 3.194, 5.896], [4.14, 10.166, 5.523], [1.976, 1.311, 10.432], [7.519, 10.635, 0.822], [3.98, 7.136, 8.919], [7.606, 1.109, 2.563], [5.137, 1.916, 2.125], [9.787, 7.441, 2.378], [0.484, 4.359, 11.256], [0.43, 7.63, 6.794], [11.193, 9.16, 4.091], [5.39, 8.985, 1.652], [9.949, 5.032, 1.906], [10.014, 10.912, 11.006], [3.144, 7.994, 6.318], [7.408, 3.768, 8.963], [7.694, 8.535, 7.545], [10.087, 11.314, 2.369], [4.435, 0.822, 10.824], [2.887, 0.672, 6.725], [4.541, 5.475, 1.624], [6.177, 8.852, 10.204], [1.976, 8.881, 8.382]], "Ta": [[10.747, 8.997, 11.021], [2.497, 7.031, 7.817], [0.734, 4.294, 4.395], [9.19, 6.419, 0.77], [5.132, 3.652, 1.311]], "Te": [[5.905, 7.659, 8.366], [8.06, 2.85, 3.273], [5.553, 0.782, 3.533], [10.418, 6.339, 7.12], [10.136, 2.369, 6.363], [7.133, 2.756, 7.372]], "Ti": [[10.89, 3.623, 1.32], [3.291, 9.953, 7.378], [4.828, 8.456, 5.43], [0.2, 0.655, 10.121]]}}, "structure_relaxed_by_dft": {"cubic_cell_side_angstrom": 11.341, "positions_angstrom": {"Nb": [[8.962, 0.851, 0.975], [7.118, 9.097, 0.707], [8.27, 8.563, 5.858], [0.445, 7.767, 2.763], [8.844, 3.29, 9.553], [10.133, 10.745, 4.206], [4.555, 4.977, 6.043], [2.859, 2.421, 7.079], [2.393, 11.004, 4.684], [3.596, 2.523, 10.563], [0.643, 4.087, 9.531], [2.991, 10.79, 10.797], [3.592, 9.139, 1.861], [0.2, 9.611, 7.497], [3.286, 6.322, 3.444]], "O": [[6.592, 8.29, 5.045], [10.728, 1.964, 1.227], [3.916, 2.552, 8.668], [9.33, 6.986, 5.703], [0.419, 8.843, 1.18], [1.093, 10.335, 10.564], [7.743, 7.147, 0.981], [1.673, 9.958, 6.231], [1.273, 6.369, 3.959], [3.806, 0.889, 4.051], [10.109, 4.389, 8.587], [9.056, 9.247, 0.51], [3.185, 5.034, 7.372], [9.426, 0.939, 5.292], [5.52, 6.662, 6.881], [5.184, 3.663, 11.064], [6.332, 4.356, 6.331], [6.593, 4.311, 2.334], [1.617, 2.873, 5.577], [0.259, 0.07, 8.205], [4.97, 6.136, 4.553], [0.932, 5.849, 8.676], [8.819, 1.952, 7.992], [0.626, 0.26, 4.546], [5.003, 9.004, 7.491], [10.077, 9.668, 6.376], [1.298, 2.975, 8.147], [8.582, 3.44, 6.052], [6.476, 2.212, 4.491], [3.228, 2.878, 1.169], [0.005, 5.112, 6.146], [3.232, 10.927, 1.424], [1.053, 4.008, 2.732], [10.23, 7.22, 10.907], [2.274, 4.054, 10.354], [3.404, 8.953, 11.306], [10.727, 8.94, 9.065], [3.653, 10.74, 9.007], [8.476, 4.858, 10.691], [10.79, 2.405, 9.868], [10.604, 3.269, 4.464], [8.416, 10.0, 4.506], [2.376, 7.481, 2.039], [8.408, 2.066, 10.985], [2.262, 9.749, 3.365], [2.98, 4.768, 4.63], [4.123, 8.09, 3.615], [4.258, 3.044, 6.01], [4.058, 9.885, 5.493], [1.942, 1.286, 10.47], [7.464, 11.058, 1.053], [3.885, 7.047, 8.982], [8.238, 1.962, 2.43], [5.431, 1.886, 2.068], [10.48, 6.661, 2.148], [11.106, 4.583, 0.036], [0.489, 7.573, 6.888], [10.969, 8.973, 3.907], [5.508, 9.191, 1.793], [9.288, 4.415, 2.002], [10.152, 11.233, 10.892], [3.116, 7.28, 6.095], [7.153, 3.68, 8.686], [7.672, 8.521, 7.557], [9.927, 11.172, 2.476], [4.381, 0.874, 10.898], [2.977, 0.592, 6.716], [4.047, 5.36, 2.058], [6.442, 9.064, 10.44], [2.131, 8.8, 8.267]], "Ta": [[10.698, 9.182, 10.999], [2.387, 6.873, 7.8], [0.965, 4.329, 4.587], [9.214, 6.057, 0.609], [4.87, 3.686, 1.531]], "Te": [[5.726, 7.579, 8.53], [7.989, 3.583, 3.34], [5.659, 0.808, 3.549], [10.423, 6.314, 7.249], [10.193, 2.378, 6.211], [7.056, 2.707, 7.035]], "Ti": [[11.003, 3.635, 1.584], [3.332, 10.035, 7.391], [4.824, 8.129, 5.436], [0.236, 0.721, 9.922]]}}, "run_times": ["melt and quench on the learned potential PET-MAD-S 1.6 (with VASP's single points, to correct its pressure), 6 runs (97 to 100 atoms): 7,082 to 8,133 s each on 4 vCPUs (AMD EPYC).", "r²SCAN+rVV10 relaxation in VASP, 6 runs (97 to 100 atoms): 943 to 3,061 s each on 16 vCPUs (AMD EPYC, Intel Xeon).", "r²SCAN response to a field in VASP, 4 runs (97 to 100 atoms): 1,765 to 4,827 s each on 16 vCPUs (AMD EPYC, Intel Xeon).", "r²SCAN+rVV10 force constants in VASP, 4 runs (97 to 100 atoms): 834 to 1,052 s each on 16 vCPUs (AMD EPYC, Intel Xeon).", "r²SCAN+rVV10 elastic constants in VASP, 5 runs (97 to 100 atoms): 906 to 2,250 s each on 16 vCPUs (AMD EPYC, Intel Xeon).", "HSE06 levels in VASP, 4 runs (97 to 100 atoms): 208 to 452 s each on 16 vCPUs (AMD EPYC, Intel Xeon).", "r²SCAN optical spectrum in VASP, 4 runs (97 to 100 atoms): 889 to 1,093 s each on 16 vCPUs (AMD EPYC, Intel Xeon).", "r²SCAN response to a field in VASP (again, by damped steps, as the Born charges had missed their sum rule), 2 runs (97 to 100 atoms): 2,874 to 5,228 s each on 16 vCPUs (Intel Xeon).", "r²SCAN+rVV10 elastic constants in VASP, with no result: 922 s on 16 vCPUs (AMD EPYC)."]}